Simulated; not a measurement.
{"formula": "MnSeO3", "space_group": "Pnma", "property": "magnetic ground state among collinear orders", "method": {"name": "r²SCAN+U (U = 1.7 eV on Mn)", "program": "dft", "known_error": "On oxides and halides with a U in our tests, it told rightly whether a magnet has a net moment or is an antiferromagnet in 158 of 184, missed measured ordered moments by 0.3 μB on average, and gave an order to 10 of 11 that really have none. Its competing phases and elements may have used one too. Put on one zero, their energies agreed within 0.13 meV per atom in nine of ten, but about one magnetic run in fifty ended in another state."}, "notes": ["The moments are spins alone, and a site's is that within a sphere whose radius is about 0.4 of its atom's shortest bond.", "A real form can lie above another if it is made at high pressure or temperature. DFT can also misrank two forms, as r²SCAN puts rutile above anatase, and hcp Co above bcc.", "In our tests on oxides of divalent Mn or Ni, the gap in r²SCAN with a U was mostly too narrow, by up to 1.8 eV."], "caution": "Some of these results are doubtful; see the notes after them.", "structure": {"cell": {"a": 6.115, "b": 7.88, "c": 5.153}, "sites": [["Mn", "4a", 0, 0, 0], ["Se", "4c", 0.0258, 0.25, 0.4823], ["O", "4c", 0.077, 0.25, 0.8097], ["O", "8d", 0.1804, 0.0828, 0.3673]], "relaxed_in": "r²SCAN+U (U = 1.7 eV on Mn)", "starting_structure": "a calculated one from the Materials Project"}, "values": {"magnetic_order": "antiferromagnetic", "kind_of_order_is_decided_in_this_method": true, "net_moment_μB_per_formula_unit": 0.0, "site_moments_μB": {"Mn": [4.27, -4.27]}, "list_of_orders": [{"order": "the ground state's order (spins opposed in all of the Mn–Mn pairs at 3.94 Å, all at 4.00 Å and none at 5.15 Å)", "energy_meV_per_magnetic_atom": -13.9}, {"order": "spins opposed in half of the Mn–Mn pairs at 3.94 Å, all at 4.00 Å and none at 5.15 Å", "energy_meV_per_magnetic_atom": -11.2}, {"order": "spins opposed in all of the Mn–Mn pairs at 3.94 Å, half at 4.00 Å and none at 5.15 Å", "energy_meV_per_magnetic_atom": -9.7}, {"order": "spins opposed in none of the Mn–Mn pairs at 3.94 Å, all at 4.00 Å and none at 5.15 Å", "energy_meV_per_magnetic_atom": -8.5}, {"order": "parallel spins", "energy_meV_per_magnetic_atom": 0}]}, "ground_state": {"method": "r²SCAN+U", "program": "dft", "energy_above_hull_meV_per_atom": 10}, "notes_on_the_results": {"notes": ["By their coarse meshes of k-points, the list's energies can be several meV off.", "The crystal lies 10 meV per atom above another structure of this formula, a measured one (COD 7008301) in space group P2_1/c.", "Spins are opposed in all of the Mn–Mn pairs at 3.94 Å and in all at 4.00 Å. The spins form alternating (110) layers, 2.4 Å apart.", "This is the lowest state found from 17 collinear starts. The list's distances and energies, per Mn, are from rougher runs with fewer k-points, on the structure relaxed from parallel spins. With the full k-points, and relaxed only where that promised a gain, this state lies 13.8 meV per Mn below parallel spins. Relaxing this order promised next to no gain, so its structure is the one to which the parallel start relaxed. The list leaves out further states, from −8.5 up."]}}